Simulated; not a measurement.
{"formula": "Zn2VN3", "space_group": "Cmc2_1", "property": "point defect", "of": {"defect": "C on N's site", "site": ["N", "4a", 0, 0.3548, 0.8453]}, "method": {"name": "HSE06 supercell at one k-point, with the atoms held where r²SCAN left them after a search in PBEsol, and corrected for its size", "program": "VASP 6.6.1, with our DFT code for the band gap and the permittivities, and pydefect 0.10.1 for the correction"}, "notes": ["Only the nearest neighbours are listed, so longer bonds may be left out.", "The remaining notes are on the crystal's structure and ground state.", "The gap in r²SCAN is typically 20 to 30% too narrow, by our tests."], "caution": "Some of these results are doubtful; see the notes after them.", "structure": {"cell": {"a": 9.475, "b": 5.555, "c": 5.225}, "sites": [["Zn", "8b", 0.1665, 0.1642, 0], ["V", "4a", 0, 0.337, 0.4885], ["N", "4a", 0, 0.3548, 0.8453], ["N", "8b", 0.1524, 0.1803, 0.3869]], "relaxed_in": "r²SCAN", "starting_structure": "a calculated one from the Materials Project"}, "values": {"host_band_gap_eV": 2.35, "stable_charges": null, "transition_levels": [{"charges": "+3/+2", "above_valence_band_eV": 0.65, "below_conduction_band_eV": 1.7}, {"charges": "+2/-1", "above_valence_band_eV": null, "below_conduction_band_eV": null}]}, "ground_state": {"method": "r²SCAN", "program": "our DFT code", "energy_above_hull_meV_per_atom": 0, "magnetic_order": "none"}, "notes_on_the_results": {"notes": ["Charges from +3 to −1 were calculated, in a supercell of 72 atoms whose images lie 9.5 Å apart. There, at one mean-value k-point, away from Γ, VASP relaxed 17 defect structures with PBEsol, and then, with r²SCAN, the best at each charge that the defect held. A relaxation stops, often at its first step in the second functional, once it is predicted to gain under 4 meV more in the first or 8 meV in the second, and that gain is counted. One that runs out of steps may have up to 50 meV left. The size correction (after Kumagai and Oba) uses a static permittivity of 14.6 to 17.3 by axis. Of two sites it is on the one that is lowest at a charge of −1, by 0.12 eV in PBEsol. Its other charges were started only there, and on another site its levels may differ.", "VASP then ran HSE06 on five of the defect's structures and on the perfect cell, with the atoms held. Those are the states that were stable in r²SCAN or might become so, and the hybrid hasn't tested any other charge. The valence-band top is the perfect cell's highest level, moved by r²SCAN's step from its k-point to the true top, and the gap of 2.3 eV is HSE06's by our DFT code.", "The study in r²SCAN has these doubts. The closed shell at a charge of +1 came out unstable beside a stable open one, from whose structure it wasn't started. So a lower form or spin of it may have been missed, and its energy and levels aren't settled. The hybrid ran only on its structures, so a level beside a charge of +1 isn't settled here either.", "As the Fermi level rises through the gap, the defect's charge seems to go from +3 to +2, then −1. (+3/+2) lies 0.65 eV above the valence-band top and 1.70 eV below the conduction-band bottom. (+2/−1) isn't settled, and came out 0.87 eV above the valence-band top and 1.48 eV below the conduction-band bottom. It takes more than one electron at once (negative U), and there the charge +1 lies 0.40 eV higher and 0 lies 0.06 eV higher.", "Counting from the valence-band top, the study from r²SCAN's energies, in the same gap, has (+3/0) at 0.67 eV; (0/−1) at 0.94 eV. Not all of that study's levels are settled.", "At a charge of −1, it has 2 V at 1.89 Å and 2 Zn at 2.03 Å, where N had 2 V at 1.87 Å and 2 Zn at 2.06 Å. At a charge of +2, with one unpaired electron and 63% of the atoms' spin on one V and one N, it has 1 N at 1.31 Å, 2 V at 1.97 Å and 1 Zn at 2.04 Å, where N had 2 V at 1.87 Å and 2 Zn at 2.06 Å (of which 1 Zn is now 2.94 Å away), and lies 0.8 Å off the site, and 2 N atoms have moved 0.9 to 1.0 Å towards the defect's site. At a charge of +3, it has 1 N at 1.28 Å, where N had 2 V at 1.87 Å and 2 Zn at 2.06 Å (of which 2 Zn are now 2.41 to 3.08 Å away and 2 V are now 2.10 to 2.20 Å away), and lies 0.9 Å off the site, and one N atom has moved 0.9 Å towards the defect's site.", "At a charge of +3, HSE06 leaves a force of 1.1 eV/Å, net of any in the perfect cell, on an atom, so that state might gain up to some tenths of an eV by relaxing."], "on_the_method": {"known_error": "Only two deep acceptors' levels were checked, which were 0.06 and 0.13 eV deeper than measured."}}, "run_times": {"this_property": ["Our DFT code, r²SCAN single point (12 atoms, 72 k-points): 14 s on 4 vCPUs (Intel Xeon).", "Our DFT code, HSE06 single point with band energies (12 atoms, 5×5×5 k-mesh, bands at 5 k-points): 86 s on 16 vCPUs (AMD EPYC).", "Our DFT code, r²SCAN single point with band energies (12 atoms, 126 k-points, bands at 4 k-points): 11 s on 4 vCPUs (Intel Xeon 6975P-C).", "Our DFT code, r²SCAN DFPT Γ-point phonons, permittivity and Born charges with their ground state (12 atoms, 5×5×5 k-mesh, further k-points of its own for the field's response): 2.1 min on 4 vCPUs (Intel Xeon 6975P-C).", "pydefect, finite-size charge corrections, 22 runs: 2 to 3 s each on 4 vCPUs, summing to 48 s.", "Its runs, timed or not, include those on the perfect crystal, and the semilocal search for the defect's structures."]}}